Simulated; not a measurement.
{"formula": "Nd2Te3", "space_group": "Pnma", "property": "an insulator's onset of absorption, refractive index and limiting solar efficiency", "method": {"name": "an absorption spectrum, starting from the crystal as relaxed in r²SCAN+rVV10", "program": "dft", "settings": {"gap": "HSE06", "wavelength": 589, "thickness": 500}, "run_in": "r²SCAN+rVV10", "in_general": "Direct transitions are summed as independent particles, usually on r²SCAN's bands, and all are moved by one shift, to the chosen method's least direct gap. Excitons, local fields, phonons and spin–orbit coupling are left out. Abbe numbers are typically a quarter too high, and absorption near the edge is often only half the measured. The DFT code gives the shifted dielectric function and the gap's transitions, from few k-points, since it interpolates by k·p theory. Our own scripts work out the absorption, indices, Kane energy and a film's limiting efficiency under NREL's ASTM G173 spectrum.", "caveats": ["Our PAW files hold the 4f electrons of Nd in the core, as those of a trivalent ion, so its 4f moments and levels are left out unless a method treats that shell by name."]}, "values": {"photon_energy_at_which_absorption_reaches_1_per_μm_in_eV": null, "height_of_the_onset_of_absorption_above_the_band_gap_in_eV": null, "Kane_energy_of_the_transition_across_the_least_direct_gap_in_eV": null, "spread_of_the_onset_of_absorption_between_polarisations_in_eV": null, "absorption_coefficient_at_589_nm_in_per_μm": null, "limiting_solar_efficiency_of_a_film_500_nm_thick_in_%": null, "refractive_index_at_589_nm": null, "refractive_index_at_589_nm_if_that_lies_below_the_direct_gap": null, "long-wave_refractive_index_by_independent_particles": null, "electronic_permittivity_by_independent_particles": null, "birefringence_at_589_nm": null, "birefringence_at_589_nm_if_that_lies_below_the_direct_gap": null, "long-wave_birefringence_by_independent_particles": null, "Abbe_number": null}, "structure": {"cell": {"a": 12.294, "b": 4.411, "c": 11.982}, "sites": [["Nd", "4c", 0.0166, 0.25, 0.1874], ["Nd", "4c", 0.1961, 0.25, 0.4985], ["Te", "4c", 0.1193, 0.25, 0.9428], ["Te", "4c", 0.2748, 0.25, 0.1982], ["Te", "4c", 0.4569, 0.25, 0.8764]], "relaxed_in": "r²SCAN+rVV10", "starting_structure": "a measured one from the Crystallography Open Database"}, "notes_on_the_results": {"notes": ["Optical spectrum by independent particles, in the DFT code with r²SCAN+rVV10, without excitons, local fields, phonons or spin–orbit coupling. Every transition is moved up by 0.23 eV, which makes the least direct gap the same as in HSE06, 0.37 eV. That is also its band gap.", "The transition across r²SCAN+rVV10's least direct gap, at Γ, is forbidden or nearly so: its Kane energy 2|p|²/m is under 0.01 eV. The first one at that point whose mean Kane energy is 1 eV or more lies 1.37 eV higher.", "Averaged over polarisations, absorption reaches 1 per μm (10⁴ cm⁻¹) at 1.10 eV, which is 0.72 eV above the band gap of 0.37 eV, and 10 per μm at 1.61 eV. At 589 nm (2.10 eV) it is 13 per μm. Direct absorption that is under 1 per μm, but can still matter in a thick piece, begins at the least direct gap of 0.37 eV.", "Some polarisation reaches 1 per μm at 1.03 eV, and at 1.15 eV all of them do, a spread of 0.12 eV. By axis, it is first reached at 1.11 eV along a, 1.03 eV along b and 1.15 eV along c.", "Up to 7 eV, the mean ε₂ has peaks of 4.9 at 1.8 eV and 14 at 4.2 eV.", "With the ions held, the mean permittivity is 11.04 in the static limit, for a long-wave index of 3.32 and a birefringence of 0.062. At 589 nm the mean refractive index is 3.41 (3.34 along a, 3.39 along b and 3.51 along c), with a birefringence of 0.174. That photon's energy lies above the direct gap, so the index there is the real part of a complex one, and can change fast with the wavelength. The mean index rises by 0.2670 from 656 to 486 nm, for an Abbe number of 9.0, which doesn't count, since the crystal absorbs at or near those wavelengths.", "Sunlight (AM1.5G) offers 67.3 mA/cm² above the band gap of 0.37 eV, of which a film 500 nm thick on a mirror, with no reflection at its front, absorbs 47.9. With only the radiative loss of a perfect absorber with that gap, the film's efficiency would be 5.6%.", "The shift exceeds the gap that it corrects, so the strength of the absorption near the edge is uncertain. If p, d or f levels of Te form a band edge, spin–orbit coupling mixes them, which can brighten a weak or forbidden transition, though not one that parity forbids, and can shrink the spread between polarisations. The 4f electrons of Nd are held in the core, so every transition from or to them is missing.", "The unshifted direct gap is under 0.15 eV. The dipoles grow as one over that gap, and a shift doesn't shrink them, so the absorption near the edge can be far too high. These values therefore don't count as results."]}, "run_times": {"this_calculation": ["HSE06 single point with band energies, 3 runs (20 atoms, 20 k-points): from 3.1 min (bands at 2 k-points) to 7.1 min (bands at 5 k-points) on 32 vCPUs (AMD EPYC), summing to 15 min.", "r²SCAN+rVV10 single point with independent-particle optics, 2 runs (20 atoms, 48 k-points): 26 s (1 k-point for the optics, 67 empty bands) and 8.3 min (152 empty bands) on 16 vCPUs (AMD EPYC).", "Together these used 10 vCPU-hours."]}}